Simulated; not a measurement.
{"formula": "HfFeNi4", "space_group": "F-43m", "property": "magnetic moments under pressure", "method": {"name": "r²SCAN, from cells of slightly less and more volume with the shape and atoms relaxed, at 0 K", "program": "dft", "known_error": "In our tests of r²SCAN on three strongly magnetic metals, the net moment's fall with pressure was within 12% of the measured one in two of them, but three times too small in YFe₂, and in 29 crystals whose d ln m/d ln V was 1 or more, another meta-GGA found no magnetic order in half, and typically differed by a factor of two in the rest."}, "notes": ["The values leave out spin–orbit coupling.", "The remaining notes are on the crystal's structure and ground state.", "r²SCAN puts the magnetic metals Cr, Fe and Co too low in energy beside many of their compounds, so one that has been made can seem unstable, most of all where that element is among its competing phases.", "r²SCAN can give a metal moments that are too large, or that the real one lacks, and can choose the wrong order."], "structure": {"cell": {"a": 6.674}, "sites": [["Hf", "4a", 0, 0, 0], ["Fe", "4c", 0.25, 0.25, 0.25], ["Ni", "16e", 0.624, 0.624, 0.624]], "relaxed_in": "r²SCAN", "starting_structure": "a calculated one from the Alexandria database"}, "values": {"log_moment_slope_with_log_volume": 0.6, "hydrostatic_bulk_modulus_GPa": 198}, "ground_state": {"method": "r²SCAN", "program": "dft", "energy_above_hull_meV_per_atom": 86, "magnetic_order": "ferromagnetic"}, "notes_on_the_results": {"notes": ["With 2% less and more volume (steps of 0.02 in ln V), and the shape and atoms relaxed, in the same magnetic order, the pressure changes by +4.14 and −3.78 GPa, which is a bulk modulus of 198 GPa.", "The integral of the spin density's size, which is 0.97 μB per atom, changes by −1.20% when squeezed and by +1.21% when stretched, so d ln m/d ln V is 0.60. The net moment changes by −0.027 and +0.026 μB per formula unit."]}, "run_times": {"this_property": ["r²SCAN relaxation in a fixed cell, 3 runs (6 atoms, 11×11×11 k-mesh, spin-polarised): from 15 s (1 step) to 32 s (2 steps) on 16 vCPUs (Intel Xeon), summing to 66 s."]}}